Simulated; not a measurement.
{"formula": "InGaN2", "space_group": "Pmc2_1", "property": "point defect", "of": {"defect": "N on Ga's site"}, "method": {"name": "HSE06 supercell at one k-point, with the atoms held where r²SCAN left them after a search in PBEsol, and corrected for its size", "program": "VASP 6.6.1, with our DFT code for the band gap and the permittivities, and pydefect 0.10.1 for the correction", "known_error": "This sort of defect wasn't checked systematically, but donors' levels deeper than 0.1 eV were 0.3 eV from measured ones on average, and anion vacancies' 0.5 eV."}, "notes": ["Charges from +2 to 0 were calculated, in a supercell of 64 atoms whose images lie 10.4 Å apart. There, at one mean-value k-point, away from Γ, VASP relaxed nine defect structures with PBEsol, and then, with r²SCAN, the best at each charge that the defect held. A relaxation stops, often at its first step in the second functional, once it is predicted to gain under 4 meV more in the first or 8 meV in the second, and that gain is counted. One that runs out of steps may have up to 50 meV left. The size correction (after Kumagai and Oba) uses a static permittivity of 11.2 to 12.4 by axis.", "Only the nearest neighbours are listed, so longer bonds may be left out."], "caution": "Some of these results are doubtful; see the notes after them.", "values": {"host_band_gap_eV": 1.59, "stable_charges": null, "transition_levels": [{"charges": "+2/+1", "above_valence_band_eV": null, "below_conduction_band_eV": null}, {"charges": "+1/0", "above_valence_band_eV": 1.08, "below_conduction_band_eV": 0.5}]}, "structure": {"cell": {"a": 3.344, "b": 5.855, "c": 5.452}, "sites": [["In", "2a", 0, 0.1736, 0], ["Ga", "2b", 0.5, 0.3394, 0.499], ["N", "2a", 0, 0.1838, 0.6014], ["N", "2b", 0.5, 0.3573, 0.1423]], "relaxed_in": "r²SCAN", "starting_structure": "an ordered model of a disordered alloy, made by putting other elements into a structure from the Materials Project or the Crystallography Open Database and relaxing it with the learned potential PET-OMat"}, "ground_state": {"method": "r²SCAN", "program": "our DFT code", "energy_above_hull_meV_per_atom": 33, "magnetic_order": "none"}, "notes_on_the_results": {"notes": ["VASP then ran HSE06 on three of the defect's structures and on the perfect cell, with the atoms held. Those are the states that were stable in r²SCAN or might become so, and the hybrid hasn't tested any other charge. The valence-band top is the perfect cell's highest level, moved by r²SCAN's step from its k-point to the true top, and the gap of 1.6 eV is HSE06's by our DFT code.", "The study in r²SCAN has these doubts. A separate search, for the crystal's doping limits, found this defect lower, with a formation energy at the valence-band top of 3.64 eV at a charge of +3 and 3.89 eV at +2. So which charges are stable isn't settled, nor is any level or energy that this undercuts. The hybrid ran only on its structures, so a level beside a charge of +3 and +2 isn't settled here either.", "As the Fermi level rises through the gap, the defect's charge seems to go from +2 to +1, then 0. (+2/+1) isn't settled, and came out 0.29 eV above the valence-band top and 1.30 eV below the conduction-band bottom. (+1/0) lies 1.08 eV above the valence-band top and 0.50 eV below the conduction-band bottom. No negative state was found to be stable in the gap.", "Counting from the valence-band top, the study from r²SCAN's energies, in the same gap, has (+1/0) at 1.18 eV. Not all of that study's levels are settled.", "At a charge of +2, it has 4 N at 1.49 to 1.60 Å, where Ga had 4 N at 1.94 to 1.98 Å. At a charge of +1, with one unpaired electron and 84% of the atoms' spin on three N, it has 2 N at 1.35 Å, where Ga had 4 N at 1.94 to 1.98 Å, and lies 0.4 Å off the site. At a charge of 0, it has 2 N at 1.38 Å, where Ga had 4 N at 1.94 to 1.98 Å, and lies 0.4 Å off the site.", "At a charge of 0, HSE06 leaves a force of 1.5 eV/Å, net of any in the perfect cell, on an atom, so that state might gain up to some tenths of an eV by relaxing.", "No run was made at a negative charge, since the search stops where PBEsol shows no level of the defect's own for more electrons, so such a state isn't ruled out. That near the valence-band top, and at so high a charge, (+2/+1) may not lie in the gap at all, given the error of the correction for the cell's size.", "The remaining notes are on the crystal's structure and ground state.", "At its size, the gap in r²SCAN is typically 20 to 40% too narrow, by our tests, and can be under half the real one."]}, "run_times": {"this_property": ["Our DFT code, r²SCAN single point (8 atoms, 90 k-points): 5 s on 4 vCPUs (AMD EPYC).", "Our DFT code, HSE06 single point (8 atoms, 160 k-points): 19 s on 16 vCPUs (AMD EPYC).", "Our DFT code, r²SCAN single point with band energies (8 atoms, 250 k-points, bands at 4 k-points): 8 s on 4 vCPUs (AMD EPYC).", "Our DFT code, r²SCAN DFPT Γ-point phonons, permittivity and Born charges with their ground state (8 atoms, 224 k-points, further k-points of its own for the field's response): 33 s on 16 vCPUs (AMD EPYC).", "pydefect, finite-size charge corrections, 8 runs: 2 to 3 s each on 4 vCPUs (AMD EPYC), summing to 23 s.", "Its runs, timed or not, include those on the perfect crystal, and the semilocal search for the defect's structures."]}}